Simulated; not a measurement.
{"formula": "YbMgSi", "space_group": "Pnma", "property": "orbital make-up of the electronic states", "method": {"name": "r²SCAN, with Löwdin's projections of the states", "program": "our DFT code", "known_error": "In our tests on 61 crystals, our DFT code and VASP agreed within 0.05 eV on a centre and 1 point on a share nine times in ten, but another choice of orbitals often changes a share by 10 to 60% of itself, and typically moves a centre by 0.1 eV, or by 0.3 for an early metal's d and 0.7 for a metal's p."}, "notes": ["Our DFT code projects the states on free atoms' orbitals, made orthogonal by Löwdin's method, and our own script averages over energy, so counts and shares are approximate.", "A shell's centre is the mean energy of the middle 80% of its filled states, over all its element's atoms, and its marks are the means around their 10% and 90% points. Its count includes its share of the bonds, so a formally empty shell has one too.", "Energies are from the Fermi level, and states are counted down to −12 eV, or −17 for Yb 5d and Si 3p. A shell may have gaps between its marks, so its centre is a mean and needn't be a level. Weight in a distant band can pull a mark far out, and the centre too.", "Densities of states are of both spins, and are converged to about 5%, except beside narrow peaks and in dips. Those at the Fermi level are averaged over about 0.1 eV, so beside a steep edge they take in its tail.", "The rest of the states lies in shells that aren't named, such as most elements' outer s, or in no orbital, as between the atoms. Most metals' empty p shells aren't projected on, so their neighbours' counts and shares take in part of that weight.", "The d shell of Yb is wide enough to take in part of the neighbours' states, so its weight in the filled states and at the Fermi level can be too high.", "These states are calculated without spin–orbit coupling, which would split Yb 4f.", "The remaining notes are on the crystal's structure and ground state.", "A real form can lie above another if it is made at high pressure or temperature. DFT can also misrank two forms, as r²SCAN puts rutile above anatase, and hcp Co above bcc.", "r²SCAN binds trivalent Yb too weakly, by about 0.6 eV for each Yb atom beyond its usual error, and divalent YbCl₂ by 0.4, in our tests against measurement. It also puts Yb's filled 4f levels too high, which narrows the gap of a compound of divalent Yb or closes it."], "caution": "Some of these results are doubtful; see the notes after them.", "structure": {"cell": {"a": 7.237, "b": 4.336, "c": 8.324}, "sites": [["Yb", "4c", 0.0228, 0.25, 0.1814], ["Mg", "4c", 0.1449, 0.25, 0.5624], ["Si", "4c", 0.2626, 0.25, 0.8838]], "relaxed_in": "r²SCAN", "starting_structure": "a calculated one from the Materials Project"}, "values": {"filled_shells": {"Yb 5d": {"electrons_per_atom": 2.0, "centre_eV": -3.37, "lower_mark_eV": -7.9, "upper_mark_eV": -0.7}, "Yb 4f": {"electrons_per_atom": 13.8, "centre_eV": -0.23, "lower_mark_eV": -0.3, "upper_mark_eV": -0.2}, "Si 3p": {"electrons_per_atom": 3.6, "centre_eV": -2.37, "lower_mark_eV": -4.2, "upper_mark_eV": -1.2}}, "states_at_the_fermi_level_per_eV_per_atom": 0.74, "mean_states_per_eV_per_atom_in_ranges_from_the_fermi_level": {"−1.5 to 0 eV": 3.35, "−0.3 to 0 eV": 14.79, "0 to 0.3 eV": 0.34, "0 to 1.5 eV": 0.46}, "shares_at_the_fermi_level_percent": {"Yb 4f": 79, "Yb 5d": 10, "Si 3p": 6, "the rest": 4}, "states_at_the_fermi_level_per_eV_per_atom_of_its_element": {"Yb 5d": 0.23, "Yb 4f": 1.76, "Si 3p": 0.14}}, "ground_state": {"method": "r²SCAN", "program": "our DFT code", "energy_above_hull_meV_per_atom": 13, "magnetic_order": "none"}, "notes_on_the_results": {"notes": ["Averaged over about 0.1 eV, the curve that gives the ranges' means has 1.154 at its own Fermi level, so the figures at the Fermi level depend much on how the states are smeared and sampled.", "Within 1.5 eV of the Fermi level the density of states, per eV and atom and averaged over about 0.1 eV, is highest (20.75) at −0.25 eV. It stays above half of that from −0.33 to −0.12 eV. Within 1.5 eV of the Fermi level it is lowest (0.008) at −0.60 eV.", "The remaining notes are on the crystal's structure and ground state.", "The crystal lies 13 meV per atom above another structure of this formula, one built by analogy in space group P-62m.", "Spin–orbit coupling takes the ground state's density of states at the Fermi level from 0.74 to 4.58 per eV per atom. So large a change may come from a sharp peak, and is then unreliable."]}, "run_times": {"this_property": ["Our DFT code, r²SCAN single point with density of states (12 atoms, 200 k-points, 1,080-point k-mesh for the density of states): 34 s on 16 vCPUs (AMD EPYC)."]}}